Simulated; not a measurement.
{"film": "MoSi2", "face": "tetragonal MoSi₂(112)", "precursor": "MoO2Br2", "co_reactants": ["SiH4", "H2"], "about": "A calculated cycle of thermal atomic layer deposition (ALD), in growth on one face of the film itself, so it says nothing of nucleation on another material. Its values are calculated, and use a measurement only where they say so. The precursor and the process may never have been tried, and volatility wasn't calculated. * marks an adsorbed species, (g) a gas and (s) a solid. Formulas show which atoms are joined, and no multiple bonds.", "caveat": "In rev-vdW-DF2's tests of this slab with Cl, CO and an adatom, a finer k-mesh than the energies' moved an energy of adsorption by up to 0.02 eV (1.8%), a wider cell (where the site was the same) by 0.03 eV (2.3%), and more held layers by 0.09 eV (7.4%), where the percentages are of those energies' mean size. Its outer atoms shift off their symmetric places, in patterns that lie within 0.02 eV a cell of one another. The film is taken to be this form of the crystal, though it may grow in another, or be amorphous.", "series": ["Thermal ALD on tetragonal MoSi₂(112) with SiH4 and then H2, in which the metal's precursor changes", "Thermal ALD on tetragonal MoSi₂(112) from MoO2Br2, in which the co-reactant changes", "Thermal ALD from MoO2Br2 and SiH4 and then H2, in which the film or its face changes"], "conditions": "MoO2Br2 at 10 Pa for 2 s, then SiH4 at 100 Pa for 10 s, then H2 at 100 Pa for 10 s, each followed by 5 s in vacuum.", "method": {"slab": "The slab was cut from the crystal at rev-vdW-DF2's lattice (a = 3.215, c = 7.867 Å), and is 8.3 Å thick, with its lowest 57% of atoms held and Si outermost. In rev-vdW-DF2 it had the lowest surface energy of 19 endings of 9 low-index faces that aren't polar, each in its smallest cell, at chemical potentials midway between those of the film's equilibria with its two neighbouring solids.", "dft": "Plane-wave PAW DFT in our DFT code. Each adsorbed fragment and each step was calculated alone on a slab about 11 to 14 Å wide. Learned potentials proposed poses and paths, and rev-vdW-DF2 gave the structures and the adsorbates' harmonic vibrations. r²SCAN+rVV10, optB88-vdW and RPBE are single points on those. optB88-vdW is close kin to rev-vdW-DF2, so their agreement shows little. RPBE has no dispersion, and can leave a molecule unbound on those structures, which acts as a false barrier to its landing, so its kinetics means little for bulky precursors.", "network": "The steps were listed by rule: the loss of each ligand, the scissions of small fragments, chosen transfers of H and of ligands, and the ways to volatile products. A step outside that list may be faster. A metal complex or silane that any of our cycles doses is taken only in the pose in which it lands, even where a step makes it on the face. Some have a form that is lower by 0.2 to about 2 eV, so such a step can be far too slow.", "rates": "Harmonic transition-state theory, on the adsorbates' own modes less a saddle's lowest, with those under 50 cm⁻¹ raised to that, and ideal gases with their full entropy. There's no tunnelling, and equivalent paths count once. Diffusion and a molecule's landing in its adsorbed state are assumed to have no barrier. An atom joins or leaves a solid, with no barrier, as a bare adatom. On a flat face a lone one usually lies well above the solid, so the last ligand may leave more easily at a real step or island. A metal atom can also do so with one of the face's O, as at a kink, and in a further run with one halogen. Either can give etching, which may or may not be real. Where DFT's layers of a compound film's own elements, or of Al or Zn, gather into islands, atoms also pass straight between those and the solids, which can speed etching as well as growth, though a step's values are a lone adatom's. Other atoms first have to leave theirs.", "simulation": "Our own mean-field rate equations, with 15 sites a nm² and nothing fitted to measurements, ran from the clean face for up to 100 cycles. Residues can go on building up for thousands, so even a growth that isn't marked as still changing may later fall, or stop. By-products never return, one with a metal, Si or B but no C or H leaves no faster than its vapour pressure in that functional allows (where it isn't also a reactant, and the calculated solids and 100 Pa of O2 can make it up; RPBE's is often many powers of ten above the others', and can give false etching), and the face keeps its structure. In a cycle, residues stay on top and block the face, and a solid that their chemical potentials favour is only noted. The precursor was also run by itself, on the steps that all its cycles on this face share, and once more with its metal's carbides, nitrides, oxides and phosphides free to grow and one atomic layer of the film within reach. Any carbon of its own can also become graphite, with no barrier, in a third such run, and in no other. In those three its own O, and its N except on a nitride, are crowded as its other fragments are. No other solid has a surface of its own, so the model can miss the growth of an oxide that ends a real window. The cycles ended sooner only where they repeated exactly, or were very slow to integrate. Any others are marked as still changing if their deposit varied by over 5% plus 0.005 atoms a nm² in the last 30, unless they swing. A swing's mean can depend on the time steps. The metal and each calculated compound of the film's two elements can grow, with no barrier to nucleation or to mixing, though a bare metal atom reaches a compound only through its pure solid, and one atomic layer of the earlier film can react in each cycle, or in the whole of a reactant's run by itself. Many windows rest on that depth. Si or B that nothing takes up stays adsorbed, so its dose limits itself by assumption. Bare foreign adatoms that are under 1e-20 a site name no solid, unless the face also holds islands of them, or bare carbon chains.", "crowding": "A fragment's binding weakens as in DFT's layers of it, or of one with the same two or more atoms other than H, and steeply beyond the densest, which a small cell can make too sharp for a large ligand. Any other, and NH3, is raised by the layer's spreading pressure times its van der Waals footprint, and if it's volatile by at most its binding. Any attraction in DFT's layers is left out, unless single atoms gather into islands. A gas with a calculated vapour pressure counts as volatile above 1e-4 Pa, a sharp switch that can itself start or stop the growth. Only this cycle's own layers lend their curves, so another cycle on this face may crowd the same fragment differently. A molecule that may lie on top of the layer takes almost no room, so one that evaporates slowly can pile up past a layer. A metal complex's saddle is raised as its reactants are, and any other by the mean of its two sides. There are no hydrogen bonds between unlike species, so NH3 and H2O are hindered too much. In 5678 of our rev-vdW-DF2 calculations of a fragment or a saddle in a layer of another, made after this rule was chosen, the mean rise was 0.52 eV, and 0.80 eV by this rule, whose mean error was 0.50 eV (77% of the rises' mean size). 40% of those layers were of O, CO, Cl or F, and 75% on pure metals. A full layer can jam, since a step's products need their whole size in it, which can give a false lack of growth. Growth can be very sensitive to those sizes: making one residue 7% smaller cut one cycle's a hundredfold, and giving fragments that differ only in H their own sizes, in place of one, moved some onsets by over 200 K, in several functionals alike. The model also assumes that H crowds only H, that bare metal atoms crowd only each other, that a co-reactant's own O, N, halogen, Si, B, Al or Zn species crowd only each other (but for O beside a halide or oxide precursor), and that all the rest crowd each other. In DFT's layers those groups do crowd each other. The assumption stands in for a real layer's defects and for reactions on top of it, so the groups' amounts can add up to more than a real face holds. One further run has a single group."}, "checks_against_measurements": ["This model missed our pass mark against published processes (70% of each outcome right, and temperatures within 50 K, better than guessing their median and 75% in order). So did an earlier version, whose cases guided its changes. It ran at its own doses, on flat faces, and is fitted to no case, but wasn't built blind to any. Growth counted, self-limited or not, at any temperature that the paper tried, unless one foreign solid stayed favoured. The figures are rev-vdW-DF2's. Its new cases are too few for a pass. Of 6 processes that grew the metal, it grew it in 3, but all of those are just old cases with one more dose. In 6 that grew an oxide or a nitride, it grew no metal, but nothing else either. For 7 precursors, its temperatures of decomposition were a mean 219 K from the published ones (42% of the absolute temperature; +162 K with its sign), or 120 K (23%; +40 K) if their carbon can become graphite, against 85 K for guessing their median. Many of the published ones are only upper bounds, and one is disputed. On the old cases, which are no test of the changes, it grew the metal in 19 of the 24 that did (RPBE in 4, and rev-vdW-DF2 in 2 if every adsorbate crowds every other), and wrongly in 3 of the 11 that didn't. It was off by 78 K (16%; +58 K) in 18 lowest reported temperatures of growth, against 47 K for guessing, and by 267 K (50%; +255 K) in 8 of decomposition, or 126 K (24%; +37 K) with graphite, against 86 K. Temperatures outside 50 to 650 °C count as those ends, and without graphite 9 of the 15 precursors didn't decompose below 650 °C. Most of the processes that grew the metal burn the ligands of Ru, Rh or Ir, and none confirms the model's growth from a chloride, or of a silicide or an aluminide.", "Against the tabulated enthalpies of 26 whole reactions of 12 precursors (halides, carbonyls and RuO₄), for each molecule of precursor, the mean absolute error was 1.57 eV (47% of the mean size) in rev-vdW-DF2, 1.59 (47%) in r²SCAN+rVV10, 1.94 (57%) in optB88-vdW and 1.76 (52%) in RPBE. Every one was too far uphill in every method, so the methods' spread doesn't show this error. VASP repeated three of them in all but RPBE, and was a further 0.05 to 0.36 eV uphill (2% to 13% of the error). In rev-vdW-DF2, 93 differences between them of over 0.3 eV (5.1 on average) were 15% off, and 95% had the right sign. So rev-vdW-DF2 missed our pass mark (0.5 eV and 15%). For 3 that burn two precursors' ligands, the mean absolute error was 5.53 eV (8.9% of the mean size) in rev-vdW-DF2, 4.46 (7.1%) in r²SCAN+rVV10, 5.67 (9.1%) in optB88-vdW and 4.88 (7.8%) in RPBE. So rev-vdW-DF2 missed our pass mark (the same).", "Against 15 barriers of small molecules on Ru, Rh, Ir and NiAl, derived from measurements (three are those of functionals that match molecular beams, one of them RPBE), the mean absolute error was 0.41 eV (46% of the mean size) in rev-vdW-DF2, 0.50 (55%) in r²SCAN+rVV10, 0.35 (39%) in optB88-vdW and 0.16 (18%) in RPBE. On average rev-vdW-DF2 put the 7 from the gas 0.56 eV (77%) too low, the 5 splittings on the surface 0.29 eV (31%) too low and the 3 recombinations 0.28 eV (22%) too high. In rev-vdW-DF2, 29 differences between them of over 0.2 eV (0.87 on average) were 58% off, and 86% had the right sign. So rev-vdW-DF2 missed our pass mark (0.2 eV and 25%, with differences under 50% off and 85% right in sign). RPBE met it. Trends between faces are barely tested. No measured case had a halogen, a precursor or a large ligand, or was on Mo or a silicide.", "Against 9 binding energies of H, O and small molecules on Ru, Rh and Ir, derived from measurements, the mean absolute error was 0.33 eV (29% of the mean size) in rev-vdW-DF2, 0.49 (43%) in r²SCAN+rVV10, 0.33 (29%) in optB88-vdW and 0.29 (25%) in RPBE. In rev-vdW-DF2, all of them were too strong. RPBE's error is mostly that of NH₃ and two alkanes, which it binds too weakly or not at all. In rev-vdW-DF2, 7 differences between them of over 0.2 eV (0.61 on average) were 25% off, and 100% had the right sign. So rev-vdW-DF2 missed our pass mark (0.2 eV and 25%, with differences under 50% off and 85% right in sign). Trends between faces are barely tested. No measured case had a halogen, a precursor or a large ligand, or was on Mo or a compound."], "this_network": {"fragments": 45, "steps": {"with a saddle": 68, "with no saddle on their lowest proposed path": 2, "with an estimated top": 3}, "layers": 8}, "how_steps_are_given": "Each functional's list is the reaction energy and the barrier (electronic, in eV), and log10 of the rate constant per second at 200, 300 and 400 °C. All are for the bare face, and count from reactants that lie apart, so crowding changes them. A rate is the constant times each reactant's coverage, and a landing's is for one site at its dose's pressure. The bonds and the prefactor are rev-vdW-DF2's, and the prefactor goes with the electronic barrier at 300 °C. The lists of fastest steps rank only scissions, chosen transfers and desorption, and not additions or most other reverse steps, which may be faster.", "cycle": {"simulation": "rev-vdW-DF2's at 575 °C", "outcome": "self-limited growth, with solid SiO2 favoured", "its last cycle's balance for each Mo atom, to two figures, without traces but with side reactions, which an endless supply of gas can make huge": "1.1 MoO2Br2(g) + 5 SiH4(g) → MoSi2(s) + 0.083 MoOBr2(g) + SiBr2(g) + 2 SiO(g) + 9.8 H2(g) + 0.12 H2O(g)", "route": "One closed route along that cycle's net flows, for one unit of MoSi2. Others run beside it, so its net reaction needn't be the balance. On balance this route takes up no H2.", "net": {"reaction": "MoO2Br2(g) + 5 SiH4(g) → MoSi2(s) + SiBr2(g) + 2 SiO(g) + 10 H2(g)", "electronic energy, and free energy at 200, 300 and 400 °C with each gas at 1 bar, in eV": {"rev-vdW-DF2": [1.21, -3.04, -3.84, -4.67], "r²SCAN+rVV10": [2.19, -2.07, -2.87, -3.7], "optB88-vdW": [1.78, -2.47, -3.28, -4.1], "RPBE": [2.06, -2.2, -3.0, -3.82]}, "agreement": "The functionals agree on the sign at 300 °C, where they differ by up to 0.97 eV, or 30% of its mean size.", "by_other_methods": {"about": "Enthalpy at 298 K, partly from measurement. The gases and the solid's free atoms are in each method, in Gaussians, with rev-vdW-DF2's vibrations. The atoms condense by their elements' measured enthalpies of sublimation (CRC Handbook, 2000), and a compound forms from its elements in rev-vdW-DF2. It has no spin–orbit coupling, whose lowering of a heavy atom would put deposition further downhill. No rate or simulation uses it. Against the tabulated enthalpies of 12 reductions of gaseous halides and oxides by H₂, the mean absolute error was 0.46 eV (20% of the mean size) in ωB97M-V, 0.55 (23%) in ωB97M(2) and 0.35 (15%) in CCSD(T). So ωB97M-V missed our pass mark (0.5 eV and 15%). On the 26 reactions by which the slabs' methods were checked, the mean absolute error was 0.72 eV (21% of the mean size) in ωB97M-V, 0.85 (25%) in ωB97M(2) and 0.32 (9.4%) in CCSD(T). On the 3 that burn ligands, the mean absolute error was 1.68 eV (2.7% of the mean size) in ωB97M-V, 1.68 (2.7%) in ωB97M(2) and 0.32 (2.1%) in CCSD(T) (on the 1 that gave a value). No scored case had Rh or Ir.", "enthalpy_at_25_°C_eV": {"CCSD(T)": -0.01, "ωB97M-V": -0.38, "ωB97M(2)": 0.62}}}, "doses": [{"dose": "MoO2Br2", "sum": "MoO2Br2(g) + 3 Si* → MoSi2(s) + SiBr2(g) + 2 O*", "steps": [{"step": "MoO2Br2(g) → MoO2Br2*", "rev-vdW-DF2": [-3.04, 0.0, 3.7, 3.6, 3.6], "r²SCAN+rVV10": [-3.33, 0.0, 3.7, 3.6, 3.6], "optB88-vdW": [-3.1, 0.0, 3.7, 3.6, 3.6], "RPBE": [-1.43, 0.0, 3.7, 3.6, 3.6]}, {"step": "MoO2Br2* → MoO2Br* + Br*", "rev-vdW-DF2": [-1.07, 0.11, 11.5, 11.7, 11.8], "r²SCAN+rVV10": [-1.29, 0.0, 13.0, 13.1, 13.1], "optB88-vdW": [-1.01, 0.15, 11.1, 11.3, 11.5], "RPBE": [-1.37, 0.11, 11.5, 11.7, 11.8], "bonds_at_the_saddle": "Mo–Br 3.33 Å", "log10_prefactor": 12.6}, {"step": "MoO2Br* → MoO2* + Br*", "rev-vdW-DF2": [-0.18, 0.18, 10.4, 10.7, 11.0], "r²SCAN+rVV10": [-0.31, 0.23, 9.8, 10.3, 10.6], "optB88-vdW": [-0.18, 0.2, 10.2, 10.6, 10.9], "RPBE": [-0.35, 0.19, 10.3, 10.7, 10.9], "bonds_at_the_saddle": "Mo–Br 2.94 Å", "log10_prefactor": 12.3}, {"step": "MoO2* → MoO* + O*", "rev-vdW-DF2": [0.28, 1.18, 0.2, 2.4, 3.9], "r²SCAN+rVV10": [0.42, 1.35, -1.7, 0.8, 2.6], "optB88-vdW": [0.26, 1.17, 0.2, 2.4, 3.9], "RPBE": [0.41, 1.38, -2.0, 0.6, 2.4], "bonds_at_the_saddle": "Mo–O 2.21 Å", "log10_prefactor": 12.7}, {"step": "MoO* → Mo(s) + O*, as at a kink, with no saddle by assumption", "reaction_energy_eV": {"rev-vdW-DF2": -0.27, "r²SCAN+rVV10": -0.16, "optB88-vdW": -0.31, "RPBE": 0.09}}, {"step": "1/2 Mo(s) + Si* → 1/2 MoSi2(s)", "times": "2", "reaction_energy_eV": {"rev-vdW-DF2": -0.72, "r²SCAN+rVV10": -0.85, "optB88-vdW": -0.66, "RPBE": -0.72}}, {"step": "Br* + Si* → SiBr*", "rev-vdW-DF2": [0.58, 0.79, 3.5, 5.0, 6.0], "r²SCAN+rVV10": [0.55, 0.84, 3.0, 4.6, 5.7], "optB88-vdW": [0.6, 0.75, 4.0, 5.4, 6.4], "RPBE": [0.61, 0.86, 2.8, 4.4, 5.5], "bonds_at_the_saddle": "Si–Br 2.42 Å", "log10_prefactor": 11.9}, {"step": "SiBr* + Br* → SiBr2*", "rev-vdW-DF2": [0.3, 0.46, 7.1, 8.0, 8.6], "r²SCAN+rVV10": [0.35, 0.57, 5.9, 7.0, 7.7], "optB88-vdW": [0.22, 0.4, 7.7, 8.4, 9.0], "RPBE": [0.43, 0.6, 5.5, 6.7, 7.5], "bonds_at_the_saddle": "Br–Si 2.45 Å", "log10_prefactor": 12.0}, {"step": "SiBr2* → SiBr2(g)", "rev-vdW-DF2": [2.22, 2.22, -5.4, -1.5, 1.2], "r²SCAN+rVV10": [2.57, 2.57, -9.2, -4.7, -1.5], "optB88-vdW": [2.19, 2.19, -5.2, -1.3, 1.4], "RPBE": [1.41, 1.41, 3.1, 5.5, 7.2], "log10_prefactor": 18.0}]}, {"dose": "SiH4", "sum": "5 SiH4(g) + 2 O* → 2 SiO(g) + 10 H2(g) + 3 Si*", "steps": [{"step": "SiH4(g) → SiH4*", "times": "5", "rev-vdW-DF2": [-0.23, 0.0, 5.2, 5.1, 5.1], "r²SCAN+rVV10": [-0.22, 0.0, 5.2, 5.1, 5.1], "optB88-vdW": [-0.28, 0.0, 5.2, 5.1, 5.1], "RPBE": [0.1, 0.1, 3.1, 3.6, 3.9]}, {"step": "SiH4* → SiH3* + H*", "times": "5", "rev-vdW-DF2": [-1.08, 0.46, 6.4, 7.2, 7.7], "r²SCAN+rVV10": [-1.25, 0.39, 7.2, 7.8, 8.3], "optB88-vdW": [-1.06, 0.55, 5.5, 6.4, 7.0], "RPBE": [-1.09, 0.6, 5.0, 6.0, 6.7], "bonds_at_the_saddle": "Si–H 1.83 Å", "log10_prefactor": 11.2}, {"step": "SiH3* → SiH2* + H*", "times": "5", "rev-vdW-DF2": [-0.35, 0.28, 8.9, 9.3, 9.6], "r²SCAN+rVV10": [-0.47, 0.24, 9.2, 9.6, 9.9], "optB88-vdW": [-0.28, 0.4, 7.5, 8.2, 8.7], "RPBE": [-0.2, 0.49, 6.6, 7.4, 8.0], "bonds_at_the_saddle": "Si–H 1.99 Å", "log10_prefactor": 11.7}, {"step": "SiH2* → SiH* + H*", "times": "5", "rev-vdW-DF2": [-0.22, 0.57, 6.9, 7.9, 8.6], "r²SCAN+rVV10": [-0.29, 0.65, 6.1, 7.3, 8.1], "optB88-vdW": [-0.13, 0.63, 6.4, 7.4, 8.2], "RPBE": [-0.25, 0.64, 6.2, 7.3, 8.1], "bonds_at_the_saddle": "Si–H 2.00 Å", "log10_prefactor": 13.0}, {"step": "SiH* → Si* + H*", "times": "5", "rev-vdW-DF2": [-0.4, 0.44, 8.8, 9.6, 10.1], "r²SCAN+rVV10": [-0.34, 0.53, 7.9, 8.8, 9.5], "optB88-vdW": [-0.42, 0.46, 8.6, 9.4, 10.0], "RPBE": [-0.44, 0.44, 8.8, 9.6, 10.1], "bonds_at_the_saddle": "Si–H 1.57 Å", "log10_prefactor": 13.4}, {"step": "Si* + O* → SiO*", "times": "2", "rev-vdW-DF2": [-0.06, 0.78, 4.6, 6.1, 7.1], "r²SCAN+rVV10": [-0.08, 0.9, 3.3, 4.9, 6.1], "optB88-vdW": [-0.05, 0.71, 5.3, 6.6, 7.6], "RPBE": [-0.17, 0.78, 4.5, 6.0, 7.0], "bonds_at_the_saddle": "O–Si 2.95 Å", "log10_prefactor": 12.9}, {"step": "SiO* → SiO(g)", "times": "2", "rev-vdW-DF2": [2.44, 2.44, -9.0, -4.6, -1.5], "r²SCAN+rVV10": [2.8, 2.8, -12.8, -7.7, -4.2], "optB88-vdW": [2.32, 2.32, -7.7, -3.5, -0.6], "RPBE": [1.97, 1.97, -4.0, -0.4, 2.0], "log10_prefactor": 16.9}, {"step": "2 H* → H2*", "times": "10", "rev-vdW-DF2": [0.98, 1.68, -3.9, -0.9, 1.2], "r²SCAN+rVV10": [1.19, 1.86, -5.8, -2.5, -0.1], "optB88-vdW": [1.0, 1.76, -4.7, -1.6, 0.6], "RPBE": [0.97, 1.75, -4.6, -1.5, 0.7], "bonds_at_the_saddle": "H–H 0.95 Å", "log10_prefactor": 13.8}, {"step": "H2* → H2(g)", "times": "10", "rev-vdW-DF2": [0.06, 0.06, 11.5, 11.4, 11.4], "r²SCAN+rVV10": [0.06, 0.06, 11.5, 11.5, 11.4], "optB88-vdW": [0.08, 0.08, 11.3, 11.3, 11.2], "RPBE": [-0.02, 0.0, 12.3, 12.1, 12.0], "log10_prefactor": 12.0}]}]}, "competing_reactions": {"fastest_steps_of_each_reactant_and_ligand": {"MoO2Br2*": [{"step": "MoO2Br2* → MoO2Br* + Br*", "values": "as above"}, {"step": "MoO2Br2* → MoOBr2* + O*", "rev-vdW-DF2": [-0.57, 0.28, 9.8, 10.3, 10.7], "r²SCAN+rVV10": [-0.82, 0.01, 12.6, 12.6, 12.6], "optB88-vdW": [-0.5, 0.36, 8.9, 9.6, 10.0], "RPBE": [-0.47, 0.4, 8.6, 9.3, 9.8], "bonds_at_the_saddle": "Mo–O 2.54 Å", "log10_prefactor": 12.8}, {"step": "MoO2Br2* + Si* → MoO2Br* + SiBr*", "rev-vdW-DF2": [-0.5, 0.98, 1.6, 3.4, 4.7], "r²SCAN+rVV10": [-0.74, 0.87, 2.8, 4.4, 5.5], "optB88-vdW": [-0.41, 0.9, 2.4, 4.1, 5.3], "RPBE": [-0.76, 1.0, 1.3, 3.2, 4.5], "bonds_at_the_saddle": "Mo–Br 2.97 Å, Br–Si 2.42 Å", "log10_prefactor": 12.0}, {"step": "MoO2Br2* → MoO2Br2(g)", "rev-vdW-DF2": [3.04, 3.04, -13.5, -8.0, -4.2], "r²SCAN+rVV10": [3.33, 3.33, -16.6, -10.6, -6.4], "optB88-vdW": [3.1, 3.1, -14.1, -8.5, -4.6], "RPBE": [1.43, 1.43, 3.7, 6.2, 7.9], "log10_prefactor": 18.8}], "SiH4*": [{"step": "SiH4* → SiH4(g)", "rev-vdW-DF2": [0.23, 0.23, 11.5, 11.7, 11.8], "r²SCAN+rVV10": [0.22, 0.22, 11.5, 11.8, 11.9], "optB88-vdW": [0.28, 0.28, 11.0, 11.3, 11.5], "RPBE": [-0.1, 0.0, 13.0, 13.1, 13.1], "log10_prefactor": 13.7}, {"step": "SiH4* → SiH3* + H*", "values": "as above"}, {"step": "SiH4* + Br* → SiH3* + HBr*", "rev-vdW-DF2": [0.71, 1.33, -2.0, 0.3, 1.9], "r²SCAN+rVV10": [0.73, 1.4, -2.8, -0.3, 1.4], "optB88-vdW": [0.76, 1.43, -3.0, -0.5, 1.2], "RPBE": [0.71, 1.53, -4.2, -1.5, 0.4], "bonds_at_the_saddle": "Si–H 1.78 Å, H–Br 1.82 Å", "log10_prefactor": 12.0}], "H2*": [{"step": "H2* → H2(g)", "values": "as above"}, {"step": "H2* → 2 H*", "rev-vdW-DF2": [-0.98, 0.7, 3.0, 4.2, 4.9], "r²SCAN+rVV10": [-1.19, 0.66, 3.4, 4.5, 5.2], "optB88-vdW": [-1.0, 0.76, 2.4, 3.6, 4.5], "RPBE": [-0.97, 0.78, 2.2, 3.4, 4.3], "bonds_at_the_saddle": "H–H 0.95 Å", "log10_prefactor": 10.3}, {"step": "H2* + O* → OH* + H*", "rev-vdW-DF2": [-0.91, 0.76, 1.8, 3.2, 4.1], "r²SCAN+rVV10": [-1.14, 0.68, 2.7, 3.9, 4.7], "optB88-vdW": [-0.84, 0.85, 0.9, 2.4, 3.4], "RPBE": [-1.12, 0.84, 1.1, 2.5, 3.5], "bonds_at_the_saddle": "H–H 0.95 Å, H–O 1.34 Å", "log10_prefactor": 9.9}]}, "the_precursor_alone": {"about": "One dose and purge of the precursor on the clean face at 400 °C, in rev-vdW-DF2's simulation.", "gases_given_off_less_taken_up_per_nm2": {"MoO2Br2(g)": -8.3, "SiBr2(g)": 5.2, "MoOBr3(g)": 2.0, "MoBr4(g)": 0.045, "SiBr4(g)": 0.02, "MoOBr2(g)": 0.007}, "left_on_each_nm2": {"O*": 15, "SiO*": 0.11}, "one_of_its_routes": "1/15 MoSi2(s) + MoO2Br2(g) → 2/15 Mo3Si(s) + 2/3 MoOBr3(g) + 4/3 O*", "steps": [{"step": "MoO2Br2(g) → MoO2Br2*", "values": "as above"}, {"step": "MoO2Br2* → MoOBr2* + O*", "values": "as above"}, {"step": "MoOBr2* → MoBr2* + O*", "rev-vdW-DF2": [-0.62, 0.28, 9.8, 10.3, 10.7], "r²SCAN+rVV10": [-0.61, 0.36, 9.0, 9.7, 10.1], "optB88-vdW": [-0.62, 0.3, 9.7, 10.2, 10.6], "RPBE": [-0.74, 0.27, 10.0, 10.4, 10.8], "bonds_at_the_saddle": "Mo–O 2.25 Å", "log10_prefactor": 12.8}, {"step": "MoBr2* → MoBr* + Br*", "times": "1/3", "rev-vdW-DF2": [-0.04, 0.53, 7.0, 8.0, 8.7], "r²SCAN+rVV10": [0.02, 0.64, 5.8, 7.0, 7.8], "optB88-vdW": [-0.09, 0.51, 7.2, 8.2, 8.8], "RPBE": [-0.21, 0.52, 7.1, 8.0, 8.7], "bonds_at_the_saddle": "Mo–Br 3.16 Å", "log10_prefactor": 12.6}, {"step": "MoBr* → Mo* + Br*", "times": "1/3", "rev-vdW-DF2": [0.69, 0.91, 2.7, 4.4, 5.6], "r²SCAN+rVV10": [0.7, 1.0, 1.8, 3.6, 4.9], "optB88-vdW": [0.69, 0.92, 2.7, 4.4, 5.6], "RPBE": [0.68, 0.97, 2.1, 3.9, 5.2], "bonds_at_the_saddle": "Mo–Br 3.28 Å", "log10_prefactor": 12.4}, {"step": "MoBr2* + Br* → MoBr3*", "times": "2/3", "rev-vdW-DF2": [0.36, 0.44, 7.4, 8.2, 8.8], "r²SCAN+rVV10": [0.48, 0.56, 6.2, 7.2, 8.0], "optB88-vdW": [0.38, 0.45, 7.3, 8.2, 8.8], "RPBE": [0.57, 0.63, 5.4, 6.6, 7.4], "bonds_at_the_saddle": "Mo–Br 2.92 Å", "log10_prefactor": 12.1}, {"step": "MoBr3* + O* → MoOBr3*", "times": "2/3", "note": "In DFT further bonds parted beyond its top.", "rev-vdW-DF2": [0.79, 0.94, 2.5, 4.2, 5.4], "r²SCAN+rVV10": [0.75, 0.91, 2.8, 4.5, 5.7], "optB88-vdW": [0.77, 0.9, 2.8, 4.5, 5.7], "RPBE": [0.91, 0.99, 1.9, 3.7, 5.0], "bonds_at_the_saddle": "Mo–O 2.96 Å", "log10_prefactor": 12.5}, {"step": "MoOBr3* → MoOBr3(g)", "times": "2/3", "rev-vdW-DF2": [3.69, 3.69, -19.2, -12.6, -7.9], "r²SCAN+rVV10": [4.02, 4.02, -22.7, -15.5, -10.4], "optB88-vdW": [3.63, 3.63, -18.6, -12.0, -7.5], "RPBE": [1.96, 1.96, -0.8, 2.6, 5.0], "log10_prefactor": 19.9}, {"step": "Mo* → Mo(s)", "times": "1/3", "reaction_energy_eV": {"rev-vdW-DF2": -0.7, "r²SCAN+rVV10": -0.64, "optB88-vdW": -0.71, "RPBE": -0.48}}, {"step": "3/4 Mo5Si3(s) → 5/4 Mo3Si(s) + Si*", "times": "0.1067", "reaction_energy_eV": {"rev-vdW-DF2": 0.75, "r²SCAN+rVV10": 0.87, "optB88-vdW": 0.73, "RPBE": 0.77}}, {"step": "1/2 Mo(s) + Si* → 1/2 MoSi2(s)", "times": "2/3", "values": "as above"}, {"step": "5/7 MoSi2(s) → 1/7 Mo5Si3(s) + Si*", "times": "0.56", "reaction_energy_eV": {"rev-vdW-DF2": 0.59, "r²SCAN+rVV10": 0.69, "optB88-vdW": 0.53, "RPBE": 0.58}}]}, "by_thermodynamics": {"about": "Each reactant's most favourable overall reaction by itself or with the film, whatever its rate, among the calculated solids and this network's gases, by rev-vdW-DF2's free energy at 300 °C.", "MoO2Br2": {"reaction": "3/2 MoSi2(s) + MoO2Br2(g) → 1/2 Mo5Si3(s) + SiO2(s) + 1/2 SiBr4(g)", "electronic energy, and free energy at 200, 300 and 400 °C with each gas at 1 bar, in eV": {"rev-vdW-DF2": [-4.03, -3.36, -3.23, -3.11], "r²SCAN+rVV10": [-4.63, -3.96, -3.84, -3.71], "optB88-vdW": [-4.32, -3.65, -3.52, -3.4], "RPBE": [-2.99, -2.32, -2.19, -2.07]}, "agreement": "The functionals agree on the sign at 300 °C, where they differ by up to 1.65 eV, or 52% of its mean size."}, "SiH4": {"reaction": "SiH4(g) → Si(s) + 2 H2(g)", "electronic energy, and free energy at 200, 300 and 400 °C with each gas at 1 bar, in eV": {"rev-vdW-DF2": [-0.24, -0.74, -0.84, -0.94], "r²SCAN+rVV10": [-0.18, -0.69, -0.78, -0.88], "optB88-vdW": [-0.2, -0.7, -0.8, -0.9], "RPBE": [0.0, -0.51, -0.6, -0.7]}, "agreement": "The functionals agree on the sign at 300 °C, where they differ by up to 0.24 eV, or 32% of its mean size."}, "H2": "none"}, "decomposition_in_the_gas": {"method": "Single points in Gaussian bases in our DFT code, on PBE0-D3(BJ) structures, for the single steps that a search with the learned potential OrbMol-v2 found likeliest. Saddles have transition-state theory's rates, and bonds that break without one a ceiling, from rejoining at every collision. The rates are for 10 Pa of the vapour in 100 Pa of N2, and are forward ones alone, so less is lost where the products rejoin. Surfaces, chains and routes of several steps aren't counted, and can be far faster. Against 5 measured rates of silanes' and aluminium alkyls' eliminations at high pressure, the rates were off by a mean factor of 18.1 in ωB97M-V, 19.8 in PBE0-D3(BJ) and 86.0 in r²SCAN-D4. As free-energy barriers, in ωB97M-V, 8 differences between them of over 0.2 eV (0.68 on average) were 29% off, and 100% had the right sign. So ωB97M-V missed our pass mark (tenfold, with differences under 50% off and 85% right in sign). No transition metal's rate was checked, nor the slowing at low pressure. These rates aren't in the simulation.", "MoO2Br2": {"fastest_at_400_°C": "MoO2Br2 → MoO2Br + Br", "log10 of a ceiling on the calculated channels' forward rate per second at 200, 300 and 400 °C": {"ωB97M-V": [-20.3, -14.4, -10.3], "PBE0-D3(BJ)": [-22.4, -16.1, -11.7], "r²SCAN-D4": [-24.1, -17.5, -12.9], "ωB97M(2)": [-22.9, -16.5, -12.0], "CCSD(T)": [-22.0, -15.8, -11.5]}}, "SiH4": {"fastest_at_400_°C": "SiH4 → SiH2 + H2", "doubts": ["This molecule is one of the check's. At 837 °C and high pressure, ωB97M-V's rate for single molecules is 7.4 times too slow."], "log10 of the calculated channels' forward rate per second at 200, 300 and 400 °C": {"ωB97M-V": [-13.9, -9.4, -6.3], "PBE0-D3(BJ)": [-14.8, -10.2, -6.9], "r²SCAN-D4": [-15.2, -10.5, -7.2], "ωB97M(2)": [-14.9, -10.2, -7.0], "CCSD(T)": [-14.4, -9.8, -6.7]}}, "H2": {"fastest_at_400_°C": "H2 → 2 H", "log10 of a ceiling on the calculated channels' forward rate per second at 200, 300 and 400 °C": {"ωB97M-V": [-39.8, -31.6, -25.8], "PBE0-D3(BJ)": [-38.0, -30.1, -24.5], "r²SCAN-D4": [-39.4, -31.3, -25.6], "ωB97M(2)": [-39.8, -31.6, -25.8], "CCSD(T)": [-40.2, -31.9, -26.1]}}}}, "simulated_growth": {"about": "Simulated every 25 °C. Growth is the metal's atoms a nm² in the last cycle, and counts from 0.15. It's unlimited, as in chemical vapour deposition, if it's over 30 or if a dose of the precursor by itself still deposits over a quarter as much after 200 to 1,900 s of it, on the shared steps, which lack any traps or routes that this cycle's add. That deposit may then still be changing, by tenfold or more. What one reactant deposits otherwise is named at about that share, and etching is a net loss of the metal. Such rates assume an endless supply of gas. Self-limited growth needn't be saturated, since the cycle may clear the residues that stop a reactant by itself. A window is where growth is self-limited, the metal's share of the deposit is within 9 at.% of the film's, the precursor doesn't go on depositing with its residues, and no foreign solid is named. One is named only if it's favoured at the end of every dose (in unlimited growth, of the precursor's), among the elements and the incomplete set of compounds, nearly all binary, that were calculated. The face also has to hold over one atom a nm² of each of its foreign elements, even if only in whole ligands, so a solid may be favoured within a window too. Of several, the one that gains most for each of its atoms is named, though another may be more stable. Wherever growth passed those tests as self-limited, up to five cycles were also run with the precursor's dose 100 times as long, and likewise with that of any co-reactant with Al or Zn. The precursor's part of a deposit is its metal, and that co-reactant's is all the rest. Unless that part was then under 4.5 atoms a nm², or under 7.5 times the usual growth, whole runs followed with the dose 10 and 100 times as long, and one that swings gives its mean. A rise from one length to the next is steep if each usual dose's length adds over 0.15 atoms a nm², and over a quarter of the usual growth. Growth doesn't count as self-limited where that part passes 45 atoms a nm² (80 for the precursor on a metal, with a co-reactant of Si or B, or with one of Al or Zn where the precursor alone deposits under 0.15) with or after a steep rise, even if it then levels off. Where the hundredfold dose gave under 45, but over 13.5 and over 22.5 times the usual growth, a dose 1,000 times as long was run too, which counts only if its own rise is steep. All those runs start from the clean face, which a longer dose can poison sooner, so a rise can be missed. The amounts are given up to 400 °C, and not for the further runs. All four functionals put every checked deposition from a halide, a carbonyl or RuO4 too far uphill, by about half of its enthalpy's mean size, so a lack of growth, or etching, may be false even where they agree.", "doubt": "SiO leaves as fast as its vapour pressure in the model allows at 550 to 650 °C in rev-vdW-DF2; 550 to 650 °C in optB88-vdW; 425 to 475 °C in RPBE. That rate is an upper bound, and the pressure can be several powers of ten off, so any etching, onset or end of growth there is unsure. Near or below the simulated amounts of O*, DFT's layers rebuild the face or react, so their saturation is unsure, and a real face may go on reacting.", "rev-vdW-DF2": {"outcomes": {"50 to 550 °C": "no growth of MoSi2, with solid SiO2 favoured", "575 to 625 °C": "self-limited growth, with solid SiO2 favoured", "650 °C": "self-limited growth; a dose converts or removes nearly all of the main solid within reach, so the amounts may depend on that assumed depth"}, "°C": [100, 150, 200, 250, 300, 350, 400], "Mo in a cycle": [0.0081, 0, 0.0064, 0, 0, 0, 0], "Si in a cycle": [0.016, 0, 0.013, 0, 0, 0, 0], "Mo from the precursor alone": [0, 0, 0, 0, 0, 0, 0], "still_changing_in_the_last_cycle": "100 to 125 and 500 °C", "at_400_°C_where_the_cycles_give_no_growth": {"left_on_each_nm2": {"O*": 15, "SiO*": 4.9, "Si*": 2.3, "H*": 0.097}}}, "r²SCAN+rVV10": {"outcomes": {"50 to 650 °C": "no growth of MoSi2, with solid SiO2 favoured"}, "°C": [100, 150, 200, 250, 300, 350, 400], "Mo in a cycle": [0, 0, 0, 0, 0, 0, 0], "Si in a cycle": [0.02, 0, 0, 0, 0, 0, 0], "Mo from the precursor alone": [0, 0, 0, 0, 0, 0, 0], "still_changing_in_the_last_cycle": "50, 150 and 250 °C", "earlier_cycles_that_did_grow_where_the_last_doesn't,_if_ten_or_more": {"75 °C": 10}, "at_400_°C_where_the_cycles_give_no_growth": {"left_on_each_nm2": {"O*": 15, "SiO*": 5.2, "Si*": 1.6, "H*": 0.65}}}, "optB88-vdW": {"outcomes": {"50 to 550 °C": "no growth of MoSi2, with solid SiO2 favoured", "575 to 625 °C": "self-limited growth, with solid SiO2 favoured", "650 °C": "self-limited growth; a dose converts or removes nearly all of the main solid within reach, so the amounts may depend on that assumed depth"}, "°C": [100, 150, 200, 250, 300, 350, 400], "Mo in a cycle": [0, 0.01, 0, 0, 0, 0, 0], "Si in a cycle": [0, 0.021, 0.007, 0, 0, 0, 0], "Mo from the precursor alone": [0, 0, 0, 0, 0, 0, 0], "still_changing_in_the_last_cycle": "50 and 150 to 175 °C", "at_400_°C_where_the_cycles_give_no_growth": {"left_on_each_nm2": {"O*": 15, "SiO*": 5.3, "Si*": 1.2, "H*": 0.28}}}, "RPBE": {"outcomes": {"50 to 400 °C": "no growth of MoSi2, with solid SiO2 favoured", "425 to 475 °C": "self-limited growth, off the film's composition, with solid SiO2 favoured", "500 to 550 °C": "no growth of MoSi2, with solid SiO2 favoured", "575 °C": "no growth of MoSi2", "600 °C": "self-limited growth, off the film's composition", "625 to 650 °C": "self-limited growth, off the film's composition; a dose converts or removes nearly all of the main solid within reach, so the amounts may depend on that assumed depth"}, "°C": [100, 150, 200, 250, 300, 350, 400], "Mo in a cycle": [0.01, 0.0058, 0, 0, 0, 0, 0.041], "Si in a cycle": [-0.0067, 0, 0, 0, 0.021, 0.11, 0.082], "Mo from the precursor alone": [0.009, 0, 0.0051, 0, 0, 0, -0.0065], "still_changing_in_the_last_cycle": "125, 300 and 375 to 400 °C", "earlier_cycles_that_did_grow_where_the_last_doesn't,_if_ten_or_more": {"150 °C": 14}, "at_400_°C_where_the_cycles_give_no_growth": {"left_on_each_nm2": {"O*": 13, "SiO*": 1.6, "H*": 0.22}, "most_limiting_step": "None was confirmed. Making SiO* → SiO(g) ten times faster both ways raises the growth a few cycles later from 0.04 to 0.35, the most of 2 tried that pile up no residue, but that gain fades. Over the last 20 of 200 more cycles the mean growth is 0.034 with that haste, and 0.035 without. No other step was followed so long."}}, "rev-vdW-DF2, if every adsorbate crowds every other": {"50 to 600 °C": "no growth of MoSi2, with solid SiO2 favoured", "625 °C": "self-limited growth, with solid SiO2 favoured", "650 °C": "self-limited growth"}, "rev-vdW-DF2, if a metal atom can join or leave the film with one halogen, as at a kink": {"50 to 550 °C": "no growth of MoSi2, with solid SiO2 favoured", "575 to 625 °C": "self-limited growth, with solid SiO2 favoured", "650 °C": "self-limited growth; a dose converts or removes nearly all of the main solid within reach, so the amounts may depend on that assumed depth"}}, "one_simulated_cycle": {"about": "Cycle 6 of rev-vdW-DF2's simulation at 575 °C, on each nm². Only the largest amounts are given.", "doses": [{"dose": "MoO2Br2", "gases_given_off_less_taken_up": {"MoO2Br2(g)": -0.45, "SiBr2(g)": 0.41, "SiO(g)": 0.15, "MoOBr2(g)": 0.034, "MoO2Br(g)": 0.0062}, "left_after_its_purge": {"O*": 15, "SiO*": 5.3}, "change_in_solids": {"MoSi2(s)": 0.32}}, {"dose": "SiH4", "gases_given_off_less_taken_up": {"H2(g)": 4.0, "SiH4(g)": -2.0, "SiO(g)": 0.32}, "left_after_its_purge": {"O*": 14, "SiO*": 5.1, "Si*": 1.8}, "change_in_solids": {"MoSi2(s)": 0.089}}, {"dose": "H2", "gases_given_off_less_taken_up": {"SiO(g)": 0.32, "H2(g)": -0.046, "H2O(g)": 0.046}, "left_after_its_purge": {"O*": 14, "SiO*": 5.1, "Si*": 1.4}, "change_in_solids": {}}]}, "simulated_window_up_to_400_°C": {"rev-vdW-DF2": "none", "r²SCAN+rVV10": "none", "optB88-vdW": "none", "RPBE": "none", "agreement": "No functional has one.", "rev-vdW-DF2, if every adsorbate crowds every other": "none", "rev-vdW-DF2, if a metal atom can join or leave the film with one halogen, as at a kink": "none"}}